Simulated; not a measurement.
{"material": "amorphous SiO₂/largely crystalline HfO₂ with an oxide layer of 75% Tb and 25% Pr", "family": "dipole layers between amorphous silica and largely crystalline hafnia", "design": {"dopant": "Pr", "codopant": "Tb", "share": 75}, "added_cations_1e14_per_cm2": {"Pr": 1.81, "Tb": 5.44}, "method": "Learned potentials made this structure. NEP89 quenched the two films, and PET-MAD relaxed them, and then, with every mass set to 25 u, melted the middle of the stack at 5000 K, held it at 3200 K for 4.5 ps, cooled it to 1400 K in 9 ps and then to 100 K, and relaxed it. r²SCAN in our DFT code at 500 eV (PAW, Γ point, dipole correction) then relaxed it for up to 12 steps, towards 0.12 eV/Å. Atoms tagged 0 stayed where the potentials put them, and those tagged 2 moved as one body. The undoped stacks' and crystalline oxides' values were calculated beforehand in our DFT code, with the same PAW files. A threshold shift is the vacuum step of a blank, which is the same stack with a layer of HfO₂, less this stack's. The learned potential is poor for open 4f shells, so it melted La in place of Pr, and only the DFT relaxation tells the two apart. There Pr is trivalent, with its 4f electrons held in the core, so their levels are left out of the gap. The learned potential is poor for open 4f shells, so it melted Y in place of Tb, and only the DFT relaxation tells the two apart. There Tb is trivalent, with its 4f electrons held in the core, so their levels are left out of the gap.", "check_against_measurements": "This method missed its check: for six elements, differences between mean shifts were 0.32 V off, where 0.25 was allowed and predicting no change gives 0.44. That supports a large change's direction, and not its size. The other quantities are unchecked. No measured shift was compared for Pr. No measured shift was compared for Tb.", "limits": "There is no silicon channel, gate metal or fixed charge, and the layer was put at the interface by hand. The potentials have no explicit long-range electrostatics. PET-MAD's energies favour large dipoles more than r²SCAN's do, so it probably exaggerates differences between layers. The slab's free faces can set its gap. The melt's height is fixed by an assumed volume for each oxide, which the added thickness mostly repeats.", "note": "This is one small glass. Its step scatters from glass to glass by 0.6 to 1.2 V, depending on the layer, so only the mean of many is a prediction. A state's shares are as our DFT code divides it among the atoms, and another division would give other shares.", "caution": "Some of these results are doubtful; see the notes after them.", "zero_of_the_shifts": "The blank only adds HfO₂ to HfO₂, which should shift nothing, yet its vacuum step lies 0.26 ± 0.05 V from that of the stack with no layer, for an unknown cause. So the zero of these shifts is unsure by about that much, and those from the blank were mostly more negative than the measured ones.", "threshold_shift_of_all_cells_V": {"mean": -0.464, "standard_error": 0.074, "cells": 128, "mean_from_the_stack_with_no_layer": -0.199}, "r2SCAN": {"vacuum_step_hafnia_less_silica_eV": -1.762, "slab_gap_eV": 4.358, "highest_filled_state_shares": {"O": 0.95, "Si": 0.04, "Hf": 0.0, "Tb": 0.01, "Pr": 0.0}, "lowest_empty_state_shares": {"O": 0.39, "Si": 0.0, "Hf": 0.6, "Tb": 0.0, "Pr": 0.0}, "threshold_shift_V": 1.014, "largest_force_left_eV_per_angstrom": 0.913, "dopants": {"Pr": {"effective_coordination_number": 5.06, "oxygen_bond_angstrom": 2.419, "share_of_its_oxygens_on_Si": 0.44, "share_of_its_oxygens_on_Hf": 0.56}, "Tb": {"effective_coordination_number": 5.02, "oxygen_bond_angstrom": 2.24, "share_of_its_oxygens_on_Si": 0.62, "share_of_its_oxygens_on_Hf": 0.42}}, "Si_O_Si_bridges": 39, "oxygens_on_one_Si": 18, "O_O_bonds": 0}, "structure_from_the_learned_potentials": {"cell_angstrom": [10.5, 10.5, 29.0], "elements": "O Si Si O Si Si O O O O O O O O Si Si O Si O O Si O Si O O O O O O O O O Si Si Si Si O Si O O O O O O O O O Si Si Si O O Si O Si Si Si O O Si O Si O O O O O O O O Si O O O O Hf O Hf Hf O O Hf O O Hf O O O O O O O O O Hf O O O O Hf Hf O Hf Hf Hf O O Hf O Hf O O Hf Hf Hf O Hf O Hf Hf O Hf O O O O O O O O O O O O Hf O O Hf O O Hf Hf O O O Tb O O Tb Tb O Pr Tb Tb O O O O Tb O Pr O O O", "tags": "00111101010010011110101010000111100000111001111110000100010111100000100121211221211121122222111212121221122221222221121211111112212111122221121211111111111111111111", "positions_angstrom": [[3.792, 8.636, 7.62], [7.759, 6.128, 5.887], [9.828, 1.23, 9.434], [6.888, 8.883, 11.835], [0.047, 8.714, 8.959], [5.473, 8.251, 11.51], [2.529, 9.743, 5.691], [4.227, 5.127, 9.863], [0.84, 8.974, 7.494], [9.586, 7.389, 8.904], [9.82, 1.981, 8.023], [0.315, 0.647, 6.003], [0.996, 8.521, 10.21], [5.934, 2.507, 5.597], [5.158, 8.145, 8.361], [7.946, 3.518, 10.295], [6.748, 9.85, 15.06], [3.2, 1.049, 9.047], [3.286, 10.361, 10.097], [5.305, 6.587, 7.979], [1.775, 4.917, 12.941], [7.894, 6.068, 7.498], [4.43, 5.31, 11.499], [7.062, 10.428, 5.551], [6.562, 3.184, 9.495], [6.581, 5.103, 5.439], [7.075, 1.338, 7.749], [5.059, 8.904, 5.314], [7.426, 7.683, 5.478], [5.133, 8.348, 9.92], [5.325, 6.647, 11.839], [6.172, 0.836, 10.407], [8.24, 9.305, 14.956], [0.003, 4.905, 6.026], [1.467, 10.311, 6.776], [2.9, 5.617, 5.82], [6.392, 8.9, 7.619], [5.436, 4.038, 5.904], [2.961, 5.692, 12.126], [4.986, 4.031, 12.334], [8.643, 1.943, 10.306], [0.161, 3.307, 5.873], [8.515, 2.015, 5.7], [7.322, 6.213, 17.318], [2.294, 1.018, 12.332], [0.58, 1.493, 10.424], [2.962, 2.334, 10.141], [9.104, 1.457, 15.168], [6.101, 1.678, 9.003], [7.073, 1.446, 6.13], [10.377, 5.223, 7.625], [4.625, 1.343, 8.328], [3.629, 8.592, 5.984], [8.77, 4.742, 9.585], [6.535, 8.962, 5.98], [9.963, 1.967, 6.403], [4.356, 5.309, 8.244], [1.46, 3.529, 12.086], [9.2, 5.596, 5.305], [1.764, 2.161, 11.305], [4.34, 9.188, 12.252], [7.96, 6.136, 15.82], [9.639, 10.116, 9.269], [1.372, 5.433, 5.352], [4.016, 4.548, 5.233], [2.956, 5.472, 7.446], [5.168, 4.098, 7.52], [2.117, 0.875, 7.85], [2.266, 4.625, 14.509], [3.246, 7.139, 5.412], [9.157, 5.873, 8.478], [7.806, 3.849, 11.827], [4.253, 7.414, 23.767], [3.894, 7.628, 16.274], [0.755, 10.228, 23.722], [5.975, 10.366, 19.539], [4.237, 9.114, 20.029], [0.755, 3.608, 22.232], [4.255, 8.86, 22.245], [0.703, 4.188, 20.021], [6.007, 5.023, 21.75], [4.266, 2.529, 18.293], [2.492, 9.44, 17.878], [4.347, 1.12, 19.814], [4.254, 3.608, 22.234], [9.274, 3.729, 17.95], [3.826, 0.107, 15.366], [6.006, 10.273, 21.76], [0.754, 4.974, 23.707], [7.752, 10.228, 23.721], [7.757, 4.975, 23.707], [2.505, 5.022, 21.751], [7.746, 3.712, 20.062], [6.074, 8.795, 18.184], [2.388, 0.276, 19.527], [7.752, 2.17, 23.763], [9.392, 9.179, 18.178], [7.752, 7.415, 23.766], [9.47, 5.575, 15.568], [6.003, 6.27, 23.337], [2.653, 9.025, 15.608], [4.252, 2.168, 23.765], [0.755, 8.862, 22.247], [9.41, 4.936, 19.602], [7.62, 2.599, 17.968], [2.505, 2.494, 21.95], [9.505, 7.747, 21.955], [7.754, 8.861, 22.246], [9.503, 10.274, 21.765], [6.12, 5.042, 19.659], [6.003, 7.747, 21.954], [2.504, 10.274, 21.763], [9.504, 6.269, 23.337], [9.503, 1.027, 23.346], [2.504, 6.27, 23.337], [4.728, 6.294, 19.076], [7.901, 7.78, 18.515], [0.754, 2.17, 23.762], [9.534, 10.483, 19.734], [6.004, 1.023, 23.344], [9.889, 6.614, 18.567], [0.708, 8.108, 18.207], [7.818, 1.043, 19.239], [5.998, 1.303, 13.348], [7.686, 6.336, 19.9], [0.566, 1.145, 19.666], [5.732, 1.166, 17.623], [9.503, 2.495, 21.952], [4.258, 10.226, 23.719], [8.335, 7.807, 15.661], [4.255, 4.974, 23.707], [6.041, 3.814, 18.011], [0.899, 8.051, 16.226], [0.772, 9.119, 20.054], [4.083, 7.988, 18.311], [9.505, 5.022, 21.75], [6.002, 2.495, 21.951], [7.753, 3.609, 22.233], [2.505, 7.748, 21.955], [4.375, 3.778, 20.051], [5.575, 0.952, 15.419], [2.504, 1.025, 23.345], [7.708, 9.124, 20.158], [0.754, 7.414, 23.766], [6.852, 5.414, 14.882], [7.781, 0.259, 12.099], [5.136, 2.946, 15.385], [8.978, 9.081, 13.528], [4.492, 0.988, 11.823], [2.643, 5.083, 19.521], [0.506, 5.879, 13.008], [0.694, 4.036, 16.36], [10.424, 7.441, 14.278], [6.792, 3.484, 13.592], [2.276, 6.986, 18.701], [8.65, 1.624, 13.636], [2.555, 1.655, 18.08], [9.206, 10.405, 15.706], [2.199, 9.273, 11.731], [10.458, 2.212, 15.555], [4.383, 5.049, 15.634], [1.808, 8.642, 13.856], [7.792, 2.094, 16.009], [3.144, 4.209, 17.477]]}, "structure_after_r2SCAN": {"cell_angstrom": [10.5, 10.5, 29.0], "elements": "O Si Si O Si Si O O O O O O O O Si Si O Si O O Si O Si O O O O O O O O O Si Si Si Si O Si O O O O O O O O O Si Si Si O O Si O Si Si Si O O Si O Si O O O O O O O O Si O O O O Hf O Hf Hf O O Hf O O Hf O O O O O O O O O Hf O O O O Hf Hf O Hf Hf Hf O O Hf O Hf O O Hf Hf Hf O Hf O Hf Hf O Hf O O O O O O O O O O O O Hf O O Hf O O Hf Hf O O O Tb O O Tb Tb O Pr Tb Tb O O O O Tb O Pr O O O", "tags": "00111101010010011110101010000111100000111001111110000100010111100000100121211221211121122222111212121221122221222221121211111112212111122221121211111111111111111111", "positions_angstrom": [[3.792, 8.636, 7.62], [7.759, 6.128, 5.887], [9.79, 1.18, 9.391], [6.808, 8.799, 11.811], [-0.027, 8.702, 8.892], [5.378, 8.213, 11.511], [2.529, 9.743, 5.691], [4.247, 5.079, 9.871], [0.84, 8.974, 7.494], [9.514, 7.397, 8.88], [9.82, 1.981, 8.023], [0.315, 0.647, 6.003], [0.928, 8.486, 10.119], [5.934, 2.507, 5.597], [5.158, 8.145, 8.361], [7.954, 3.524, 10.258], [6.522, 9.654, 14.666], [3.204, 1.056, 9.016], [3.329, 10.359, 10.044], [5.305, 6.587, 7.979], [1.508, 4.832, 12.7], [7.894, 6.068, 7.498], [4.375, 5.259, 11.503], [7.062, 10.428, 5.551], [6.557, 3.173, 9.492], [6.581, 5.103, 5.439], [7.075, 1.338, 7.749], [5.059, 8.904, 5.314], [7.426, 7.683, 5.478], [5.076, 8.298, 9.92], [5.166, 6.639, 11.899], [6.165, 0.796, 10.357], [8.037, 9.184, 14.752], [0.003, 4.905, 6.026], [1.467, 10.311, 6.776], [2.9, 5.617, 5.82], [6.392, 8.9, 7.619], [5.436, 4.038, 5.904], [2.87, 5.52, 12.084], [4.953, 4.09, 12.486], [8.657, 1.958, 10.266], [0.161, 3.307, 5.873], [8.515, 2.015, 5.7], [7.379, 6.038, 17.202], [2.263, 1.049, 12.286], [0.578, 1.275, 10.363], [2.901, 2.326, 10.077], [9.147, 1.344, 14.849], [6.094, 1.676, 8.986], [7.073, 1.446, 6.13], [10.377, 5.223, 7.625], [4.625, 1.343, 8.328], [3.629, 8.592, 5.984], [8.783, 4.736, 9.568], [6.535, 8.962, 5.98], [9.963, 1.967, 6.403], [4.356, 5.309, 8.244], [1.204, 3.467, 11.844], [9.2, 5.596, 5.305], [1.696, 2.098, 11.202], [4.265, 9.188, 12.222], [7.821, 6.076, 15.62], [9.519, 10.079, 9.218], [1.372, 5.433, 5.352], [4.016, 4.548, 5.233], [2.956, 5.472, 7.446], [5.168, 4.098, 7.52], [2.117, 0.875, 7.85], [1.9, 4.515, 14.278], [3.246, 7.139, 5.412], [9.157, 5.873, 8.478], [7.795, 3.88, 11.774], [4.351, 7.586, 23.204], [3.902, 7.575, 15.78], [0.853, 10.4, 23.16], [6.039, 10.508, 18.975], [4.314, 9.297, 19.477], [0.853, 3.781, 21.67], [4.353, 9.032, 21.682], [0.802, 4.346, 19.445], [6.105, 5.196, 21.188], [4.385, 2.716, 17.567], [2.591, 9.575, 17.322], [4.377, 1.295, 19.152], [4.352, 3.78, 21.672], [9.433, 3.766, 17.482], [3.762, 0.103, 14.813], [6.104, 10.446, 21.198], [0.852, 5.146, 23.144], [7.85, 10.4, 23.159], [7.855, 5.147, 23.145], [2.603, 5.194, 21.189], [7.85, 3.872, 19.507], [6.149, 8.889, 17.667], [2.492, 0.437, 18.92], [7.85, 2.342, 23.2], [9.494, 9.297, 17.741], [7.85, 7.587, 23.203], [9.262, 5.539, 15.156], [6.101, 6.442, 22.774], [2.66, 8.968, 15.132], [4.35, 2.34, 23.203], [0.853, 9.034, 21.685], [9.494, 5.098, 19.061], [7.75, 2.716, 17.513], [2.603, 2.666, 21.387], [9.603, 7.919, 21.393], [7.852, 9.033, 21.683], [9.601, 10.446, 21.203], [6.262, 5.223, 19.057], [6.101, 7.919, 21.392], [2.602, 10.447, 21.2], [9.602, 6.441, 22.775], [9.601, 1.199, 22.784], [2.602, 6.442, 22.774], [4.81, 6.476, 18.651], [7.993, 7.913, 18.064], [0.852, 2.342, 23.199], [9.626, 10.657, 19.196], [6.102, 1.195, 22.781], [9.969, 6.753, 18.06], [0.782, 8.237, 17.772], [7.913, 1.204, 18.794], [6.099, 1.385, 13.209], [7.818, 6.536, 19.535], [0.643, 1.332, 18.96], [5.904, 1.147, 17.168], [9.601, 2.667, 21.389], [4.356, 10.398, 23.156], [8.121, 7.791, 15.679], [4.353, 5.146, 23.145], [6.164, 3.848, 17.514], [0.892, 8.146, 15.818], [0.906, 9.35, 19.536], [4.182, 8.101, 17.797], [9.603, 5.194, 21.187], [6.1, 2.667, 21.388], [7.851, 3.781, 21.67], [2.603, 7.92, 21.392], [4.511, 3.94, 19.477], [5.498, 0.87, 15.114], [2.602, 1.197, 22.782], [7.778, 9.293, 19.612], [0.852, 7.586, 23.204], [6.613, 5.456, 14.737], [7.805, 0.16, 11.858], [4.864, 2.838, 15.394], [8.896, 8.901, 13.411], [4.467, 0.918, 11.838], [2.786, 5.248, 18.995], [0.291, 5.831, 12.558], [0.992, 3.449, 16.308], [10.315, 7.268, 14.02], [6.971, 3.448, 13.594], [2.375, 7.186, 18.283], [8.827, 1.473, 13.283], [2.603, 1.847, 17.386], [8.838, 10.367, 15.529], [2.089, 9.34, 11.579], [10.626, 1.742, 15.312], [4.167, 5.107, 14.885], [1.769, 8.388, 13.49], [7.892, 2.316, 15.483], [3.224, 4.402, 16.954]]}, "notes_on_the_results": {"known_limit": "Where our DFT code holds a lanthanide's 4f shell in the core, it uses pslibrary's PAW files with an added f projector. That projector was set by agreement with VASP, so a repeat in VASP isn't wholly independent. "}, "run_times": ["melt and quench of 2 cells with the learned potential PET-MAD, 64 runs (164 atoms): 2,642 to 5,636 s each on 4 vCPUs (AMD EPYC, Intel Xeon).", "r²SCAN relaxation in our DFT code, 128 runs (164 atoms): 145 to 1,518 s each on 16 vCPUs (AMD EPYC, Intel Xeon).", "HSE06 single point in our DFT code, 4 runs (164 atoms): 459 to 726 s each on 16 vCPUs (AMD EPYC)."]}